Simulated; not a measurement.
{"formula": "K2B4O7", "space_group": "P-1", "property": "relaxed structure and ground state", "method": {"name": "PBE", "program": "VASP 6.6.1", "in_general": "The crystal is relaxed with density functional theory in VASP, a plane-wave PAW code, using PBE, a GGA functional, with spin. DFT starts from a learned potential's guess (PET-MAD or PET-OMat) where that lies near the starting structure, and from the starting structure too where the guess goes far. A few collinear magnetic orders are tried wherever a moment survives, and the relaxation keeps the starting symmetry unless such an order lowers it. All this is at 0 K, for perfectly ordered crystals, without zero-point energy, spin–orbit coupling, a Hubbard U or long-range dispersion forces. VASP gives the energies, forces and stresses, and our own optimiser moves the atoms and the cell, with the stress corrected for the finite cutoff."}, "structure": {"cell": {"a": 6.561, "b": 9.808, "c": 10.531, "alpha": 89.21, "beta": 77.4, "gamma": 78.99}, "sites": [["K", "2i", 0.1426, 0.1228, 0.0387], ["K", "2i", 0.1633, 0.519, 0.1252], ["K", "2i", 0.259, 0.9974, 0.4079], ["K", "2i", 0.2861, 0.6256, 0.5011], ["B", "2i", 0.0515, 0.1539, 0.7303], ["B", "2i", 0.1758, 0.2954, 0.5437], ["B", "2i", 0.3045, 0.9095, 0.7326], ["B", "2i", 0.3138, 0.3126, 0.7469], ["B", "2i", 0.3639, 0.8049, 0.1585], ["B", "2i", 0.3719, 0.555, 0.8094], ["B", "2i", 0.392, 0.2963, 0.3137], ["B", "2i", 0.4352, 0.7723, 0.9061], ["O", "2i", 0.0196, 0.2251, 0.6061], ["O", "2i", 0.1515, 0.8688, 0.1859], ["O", "2i", 0.1537, 0.233, 0.8035], ["O", "2i", 0.1793, 0.0133, 0.68], ["O", "2i", 0.1895, 0.3146, 0.4117], ["O", "2i", 0.2679, 0.4449, 0.8265], ["O", "2i", 0.292, 0.8965, 0.8644], ["O", "2i", 0.3052, 0.3475, 0.6083], ["O", "2i", 0.3221, 0.6512, 0.9116], ["O", "2i", 0.36, 0.2573, 0.1884], ["O", "2i", 0.448, 0.816, 0.6421], ["O", "2i", 0.4612, 0.7619, 0.2599], ["O", "2i", 0.4786, 0.4298, 0.3027], ["O", "2i", 0.4804, 0.7948, 0.0328]], "relaxed_in": "PBE", "starting_structure": "a measured one from the Crystallography Open Database", "before_relaxation": {"space_group": "P-1", "cell": {"a": 6.484, "b": 9.604, "c": 10.413, "alpha": 89.28, "beta": 77.25, "gamma": 78.75}, "sites": [["K", "2i", 0.1306, 0.1249, 0.0414], ["K", "2i", 0.1639, 0.52, 0.1255], ["K", "2i", 0.2508, 0.9988, 0.4071], ["K", "2i", 0.2876, 0.6257, 0.5026], ["B", "2i", 0.0498, 0.1547, 0.7321], ["B", "2i", 0.1685, 0.3, 0.5461], ["B", "2i", 0.3088, 0.9112, 0.7296], ["B", "2i", 0.3134, 0.3137, 0.7492], ["B", "2i", 0.3668, 0.8075, 0.1562], ["B", "2i", 0.3747, 0.5566, 0.8119], ["B", "2i", 0.3839, 0.2978, 0.3157], ["B", "2i", 0.4431, 0.7772, 0.9055], ["O", "2i", 0.0119, 0.23, 0.6102], ["O", "2i", 0.1519, 0.8687, 0.181], ["O", "2i", 0.1553, 0.2313, 0.8057], ["O", "2i", 0.1762, 0.0121, 0.6775], ["O", "2i", 0.1803, 0.3206, 0.4147], ["O", "2i", 0.2669, 0.4467, 0.8306], ["O", "2i", 0.2982, 0.9015, 0.8621], ["O", "2i", 0.3034, 0.3501, 0.6101], ["O", "2i", 0.329, 0.6545, 0.9134], ["O", "2i", 0.351, 0.2554, 0.1907], ["O", "2i", 0.4554, 0.8167, 0.639], ["O", "2i", 0.4593, 0.7619, 0.2593], ["O", "2i", 0.4749, 0.431, 0.3019], ["O", "2i", 0.4884, 0.8023, 0.0314]]}}, "values": {"volume_Å3_per_atom": 12.48, "density_g_per_cm3": 2.39, "formation_energy_eV_per_atom": -2.389, "band_gap_eV": 4.83, "least_direct_gap_eV": 4.87, "magnetic_order": "none"}, "measured": ["Measured at an unlisted temperature: a = 6.484 Å, b = 9.604 Å, c = 10.413 Å, α = 89.28°, β = 77.25° and γ = 78.75° (Krogh-Moe, Acta Crystallographica B 28, 3089, 1972; COD 2107366). The relaxed volume is 4.7% larger. In the measured cell, the relaxed fractional coordinates put every atom within 0.10 Å of its measured place."], "notes_on_the_results": {"notes": ["Relaxed K₂B₄O₇: space group P-1, 52 atoms in the primitive cell, 12.48 Å³ per atom, 2.39 g/cm³", "Neighbours: K1 has 8 O (6 at 2.68 to 2.91 and 2 at 3.35 Å) [1 more O at 3.53 Å]. K2 has 6 O at 2.69 to 3.13 Å [2 more O at 3.41 to 3.48 Å]. K3 has 11 O at 2.75 to 3.58 Å [2 more O at 3.92 to 3.97 Å]. K4 has 8 O at 2.70 to 3.00 Å [1 more O at 3.42 Å]. B1, B4, B7 and B8 have 4 O at 1.44 to 1.52 Å. B2, B3, B5 and B6 have 3 O at 1.37 to 1.39 Å. O1 and O9 have 2 B at 1.38 to 1.51 Å (117 to 121° apart) and 3 K (1 at 2.69 to 2.70 and 2 at 3.03 to 3.41 Å). O2, O3, O5, O7, O8 and O12 have 2 B at 1.37 to 1.51 Å (117 to 138° apart) and 2 K at 2.68 to 3.06 Å. O4 and O6 have 2 B at 1.37 to 1.51 Å (129 to 133° apart) and 2 K (1 at 2.72 to 2.80 and 1 at 3.13 to 3.23 Å). O10 and O11 have 2 B at 1.39 to 1.51 Å (110 to 120° apart) and 3 K (2 at 2.79 to 2.89 and 1 at 3.34 to 3.48 Å). O13 has 2 B at 1.39 and 1.52 Å (117° apart) and 3 K (1 at 2.77, 1 at 2.83 and 1 at 3.08 Å). O14 has 2 B at 1.37 and 1.46 Å (135° apart) and 1 K at 2.70 Å. The shortest K–B distance is 3.12 Å and K–K 3.36 Å.", "Formation energy: −2.389 eV per atom, from bcc K (space group Im-3m), α-rhombohedral B (space group R-3m) and O₂ molecules.", "Magnetism: no moments survive from a start with parallel spins.", "Band gap (PBE): 4.83 eV, indirect, from the zone-boundary point k = (0.5, 0.5, 0) to Γ. The least direct gap is 4.87 eV, at Γ. Here k is in the reciprocal axes of the conventional cell."]}, "run_times": {"this_calculation": ["The learned potential PET-MAD, first guess at the structure, which DFT may not use (52 atoms): 28 s on 4 vCPUs (Intel Xeon).", "VASP, PBE single point, 2 runs (52 atoms): 4.5 min (12 k-points, spin-polarised, light settings) and 9.3 min (40 k-points) on 32 vCPUs (AMD EPYC).", "The learned potential PET-OMat, finite-difference Hessian to precondition DFT's relaxation (52 atoms): 38 s on 4 vCPUs (AMD EPYC).", "VASP, PBE relaxation (52 atoms, 12 k-points, 5 steps): 11 min on 32 vCPUs (AMD EPYC).", "VASP, PBE single point with band energies (52 atoms, 18 k-points, bands at 126 k-points): 20 min on 32 vCPUs (Intel Xeon).", "Together these used 24 vCPU-hours."]}}